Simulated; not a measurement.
{"formula": "Zn2MnTe3", "space_group": "Cc", "property": "effective masses", "method": {"name": "r²SCAN+rVV10 without spin–orbit coupling or phonons, as the bare bands' conductivity masses, averaged over each edge's carriers at 300 K", "program": "The DFT code and BoltzTraP2 26.3.1", "known_error": "We have no test on magnets, whose masses depend strongly on the functional."}, "notes": ["A carrier's mass is the harmonic mean over directions.", "The distance to the next band is the least at one k-point, among the states within 0.1 eV of the edge.", "The masses are averaged over magnetic domains.", "Spin–orbit coupling on its heavy atoms can change the masses markedly.", "The moments are held in their order, which a real crystal may have lost at 300 K. Another order, even of nearly the same energy, can halve or double a heavy mass.", "The remaining notes are on the crystal's structure and ground state.", "Without a U, the gap in r²SCAN+rVV10 of a compound with moments on an open d shell can be several times too narrow.", "With spin–orbit coupling a gap in r²SCAN+rVV10 is usually too narrow, so it needn't be nearer the real one than the gap without.", "r²SCAN+rVV10 can choose the wrong magnetic order, or give one to a crystal that really has none."], "caution": "Some of these results are doubtful; see the notes after them.", "structure": {"cell": {"a": 7.538, "b": 13.063, "c": 7.5, "beta": 109.34}, "sites": [["Zn", "4a", 0, 0.0835, 0], ["Zn", "4a", 0.0001, 0.2474, 0.5004], ["Mn", "4a", 0.0005, 0.4164, 0.9994], ["Te", "4a", 0.1189, 0.0822, 0.3727], ["Te", "4a", 0.1285, 0.2463, 0.8737], ["Te", "4a", 0.1296, 0.4122, 0.3808]], "relaxed_in": "r²SCAN+rVV10", "starting_structure": "a calculated one from the Alexandria database"}, "values": {"electron_mass_mₑ": 1.4, "electron_masses_by_direction_mₑ": {"at 6° from a": 1.1, "along b": 1.3, "at 6° from the normal to the ab plane": 1.8}, "electron_density_of_states_mass_mₑ": 1.8, "effective_density_of_conduction_states_at_300_K_per_cm3": 6.1e+19, "distance_to_the_next_conduction_band_of_its_spin_eV": 0.02, "hole_mass_mₑ": 0.98, "hole_masses_by_direction_mₑ": {"along b": 0.84, "at 8° from a": 0.85, "at 8° from the normal to the ab plane": 1.4}, "hole_density_of_states_mass_mₑ": 2.1, "effective_density_of_valence_states_at_300_K_per_cm3": 7.5e+19, "distance_to_the_next_valence_band_of_its_spin_eV": 0.0}, "ground_state": {"method": "r²SCAN+rVV10", "program": "dft", "energy_above_hull_meV_per_atom": 17, "magnetic_order": "antiferromagnetic"}, "notes_on_the_results": {"notes": ["HSE06 puts a band edge in another valley, so the masses may differ from these.", "The magnetic cell is twice as large as the crystal's primitive cell. That folds the bands, so the next band can be the same one, brought from another wavevector.", "The remaining notes are on the crystal's structure and ground state.", "The ground state's band edges weren't searched for again with spin–orbit coupling, so its gap with that may be too wide."]}, "run_times": {"this_property": ["r²SCAN+rVV10 single point with band energies, 6 runs (24 atoms, 75 k-points, spin-polarised): from 2.5 min (bands at 46 k-points) to 8.9 min (bands at 320 k-points) on 16 vCPUs (AMD EPYC), summing to 38 min.", "BoltzTraP2, band interpolation and Boltzmann transport (24 atoms, 22 bands, 728 irreducible k-points): 33 s on 4 vCPUs (AMD EPYC).", "Together these used 10 vCPU-hours."]}}